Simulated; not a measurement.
{"formula": "Sc4CoBi", "space_group": "C2/c", "property": "electric field gradients and quadrupole couplings", "method": {"name": "r²SCAN", "program": "dft", "known_error": "In our tests on 74 crystals, none a known magnet or with a U, 83 quadrupole couplings lay typically 10% from the measured ones, but small ones can be far off, and in four salts with nearly degenerate d orbitals Fe's Mössbauer splittings were mostly 1.6 to 3 times too large."}, "notes": ["The gradients are for atoms at rest. Vzz is the tensor's principal value of largest size. A coupling is the size of eQVzz/h, for the isotope's tabulated quadrupole moment Q (Stone, IAEA, INDC(NDS)-0833, 2021, and for Bi arXiv:2503.19488). A site's number counts its element's sites in the structure's order. The gradients are calculated with harder PAW data than usual, which can change the gradients at elements other than Bi by about a tenth.", "Spin–orbit coupling is left out, which can move the gradients at and beside Bi. In our tests it moved some heavy elements' by next to nothing, and Bi's in Bi₂Se₃ by over half.", "The gradients are those of the magnetic state, whose order, uneven filling of the orbitals or slight distortion can give a site a gradient or an asymmetry that the structure's symmetry forbids. Where it makes a site's atoms differ, the largest is given. An NQR line leaves out the hyperfine field of that order, which would split it.", "The remaining notes are on the crystal's structure and ground state.", "r²SCAN puts the magnetic metals Cr, Fe and Co too low in energy beside many of their compounds, so one that has been made can seem unstable, most of all where that element is among its competing phases."], "caution": "Some of these results are doubtful; see the notes after them.", "structure": {"cell": {"a": 8.368, "b": 12.502, "c": 5.614, "beta": 112.78}, "sites": [["Sc", "8f", 0.1063, 0.1632, 0.0664], ["Sc", "8f", 0.2298, 0.4286, 0.3554], ["Co", "4e", 0, 0.9998, 0.25], ["Bi", "4e", 0, 0.6291, 0.25]], "relaxed_in": "r²SCAN", "starting_structure": "a calculated one from the Alexandria database"}, "values": {"sites": {"Sc1": {"Vzz_1e21_V_per_m2": 3.16, "asymmetry": 0.41, "isotope": "45Sc", "quadrupole_coupling_size_MHz": 16.8, "highest_NQR_line_MHz": 3.54}, "Sc2": {"Vzz_1e21_V_per_m2": 2.07, "asymmetry": 0.5, "isotope": "45Sc", "quadrupole_coupling_size_MHz": 11.0, "highest_NQR_line_MHz": 2.29}, "Co": {"Vzz_1e21_V_per_m2": -2.43, "asymmetry": 0.78, "isotope": "59Co", "quadrupole_coupling_size_MHz": 24.7, "highest_NQR_line_MHz": 4.95}, "Bi": {"Vzz_1e21_V_per_m2": 27.3, "asymmetry": 0.23, "Vzz_axis": "at 67° to its shortest bond (to Sc)", "isotope": "209Bi", "quadrupole_coupling_size_MHz": 278, "highest_NQR_line_MHz": 46.2}}}, "ground_state": {"method": "r²SCAN", "program": "dft", "energy_above_hull_meV_per_atom": 40, "magnetic_order": "ferromagnetic", "kind_of_order_is_decided_in_this_method": false}, "notes_on_the_results": {"notes": ["By Löwdin's projections, Bi's p orbital along the axis of Vzz holds 1.35 electrons, and the two across it 1.39 each on average. These counts move charge from anions to cations, so they compare only between sites with like neighbours, and to about 0.03 electron. In our tests an imbalance of under 0.2 electron followed the gradient poorly.", "At Sc1, Sc2 and Co, a coarser mesh of k-points may change the gradient by up to a quarter, or by 0.04 × 10²¹ V/m² where it is small.", "The remaining notes are on the crystal's structure and ground state.", "The magnetic order is undecided, since the lowest states are too close to rank with confidence. DFT often gives a metal weak moments that the real one lacks, so this one's may not be real."]}, "run_times": {"this_property": ["r²SCAN single point with electric field gradients, 2 runs (12 atoms, spin-polarised, 800 eV cutoff): 4.1 min (320 k-points) and 11 min (768 k-points) on 16 vCPUs (AMD EPYC).", "r²SCAN single point (12 atoms, 320 k-points, spin-polarised): 2.7 min on 16 vCPUs (AMD EPYC).", "Together these used 4.7 vCPU-hours."]}}